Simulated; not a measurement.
{"formula": "NaPbB5O9", "space_group": "P2_1/c", "property": "orbital make-up of the electronic states", "method": {"name": "r²SCAN, with Löwdin's projections of the states", "program": "our DFT code", "known_error": "In our tests on 61 crystals, our DFT code and VASP agreed within 0.05 eV on a centre and 1 point on a share nine times in ten, but another choice of orbitals often changes a share by 10 to 60% of itself, and typically moves a centre by 0.1 eV, or by 0.3 for an early metal's d and 0.7 for a metal's p."}, "notes": ["Our DFT code projects the states on free atoms' orbitals, made orthogonal by Löwdin's method, and our own script averages over energy, so counts and shares are approximate.", "A shell's centre is the mean energy of the middle 80% of its filled states, over all its element's atoms, and its marks are the means around their 10% and 90% points. Its count includes its share of the bonds, so a formally empty shell has one too.", "What a shell has below the lowest energy that is counted, as in the 2s bands of N, O and F, is left out, so its count can be short.", "Energies are from the valence-band top, and states are counted down to −12 eV, or −17 for Pb 6s. A shell may have gaps between its marks, so its centre is a mean and needn't be a level. Weight in a distant band can pull a mark far out, and the centre too.", "The shares of the highest filled and the lowest empty state are means over any states that are degenerate with them. Those within 0.3 eV can differ, since a flatter band nearby can outweigh that state.", "The rest of the states lies in shells that aren't named, such as most elements' outer s, or in no orbital, as between the atoms. Most metals' empty p shells aren't projected on, so their neighbours' counts and shares take in part of that weight.", "These states are calculated without spin–orbit coupling, which would split Pb 6p.", "The remaining notes are on the crystal's structure and ground state.", "The gap in r²SCAN is typically 20 to 30% too narrow, by our tests.", "With spin–orbit coupling a gap in r²SCAN is usually too narrow, so it needn't be nearer the real one than the gap without."], "caution": "The crystal's structure or ground state is in some doubt; see the notes after the results.", "structure": {"cell": {"a": 6.525, "b": 13.067, "c": 8.594, "beta": 104.74}, "sites": [["Na", "4e", 0.0351, 0.0886, 0.3704], ["Pb", "4e", 0.4107, 0.7112, 0.4442], ["B", "4e", 0.0449, 0.1516, 0.8535], ["B", "4e", 0.0806, 0.2455, 0.1178], ["B", "4e", 0.2934, 0.5516, 0.7538], ["B", "4e", 0.3349, 0.1129, 0.7257], ["B", "4e", 0.4105, 0.562, 0.1314], ["O", "4e", 0.0044, 0.6733, 0.4933], ["O", "4e", 0.0107, 0.7436, 0.7556], ["O", "4e", 0.0828, 0.5636, 0.7211], ["O", "4e", 0.2463, 0.1934, 0.6024], ["O", "4e", 0.267, 0.1287, 0.8706], ["O", "4e", 0.2722, 0.0139, 0.6492], ["O", "4e", 0.3334, 0.6526, 0.0731], ["O", "4e", 0.3715, 0.0426, 0.3181], ["O", "4e", 0.4309, 0.6264, 0.7312]], "relaxed_in": "r²SCAN", "starting_structure": "a measured one from the Crystallography Open Database"}, "values": {"filled_shells": {"Pb 6s": {"electrons_per_atom": 1.9, "centre_eV": -4.7, "lower_mark_eV": -7.4, "upper_mark_eV": -0.3}, "Pb 6p": {"electrons_per_atom": 0.9, "centre_eV": -2.63, "lower_mark_eV": -5.2, "upper_mark_eV": -0.4}, "B 2p": {"electrons_per_atom": 1.1, "centre_eV": -5.2, "lower_mark_eV": -7.7, "upper_mark_eV": -2.4}, "O 2p": {"electrons_per_atom": 4.9, "centre_eV": -3.14, "lower_mark_eV": -7.4, "upper_mark_eV": -0.7}}, "shares_within_0.3_eV_of_the_valence_band_top_percent": {"O 2p": 81, "Pb 6s": 12, "Pb 6p": 3, "B 2p": 1, "the rest": 2}, "shares_within_0.3_eV_of_the_conduction_band_bottom_percent": {"Pb 6p": 67, "O 2p": 10, "B 2p": 5, "Pb 6s": 2, "the rest": 16}, "shares_of_the_highest_filled_state_percent": {"O 2p": 75, "Pb 6s": 17, "Pb 6p": 5, "B 2p": 1, "the rest": 2}, "shares_of_the_lowest_empty_state_percent": {"Pb 6p": 63, "O 2p": 10, "B 2p": 5, "Pb 6s": 2, "the rest": 20}}, "ground_state": {"method": "r²SCAN", "program": "our DFT code", "energy_above_hull_meV_per_atom": 0, "magnetic_order": "none"}, "notes_on_the_results": {"notes": ["The remaining notes are on the crystal's structure and ground state.", "The ground state's band edges weren't searched for again with spin–orbit coupling, so its gap with that may be too wide."]}, "run_times": {"this_property": ["Our DFT code, r²SCAN single point with density of states (64 atoms, 36 k-points, 315-point k-mesh for the density of states): 3.9 min on 16 vCPUs (AMD EPYC)."]}}